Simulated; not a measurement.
{"formula": "Ba6PtRu2O12Cl2", "space_group": "P-3m1", "property": "surface energy and band edges", "of": {"face": "(0 1 -1 1)", "termination": "O, with Ba at 0.08 Å and BaO2Cl at 1.54 Å beneath it as cut"}, "method": {"name": "r²SCAN on a slab, with HSE06 for the band edges that are marked so", "program": "dft", "known_error": "Magnets with a gap are untested, and on ten faces of other crystals ionisation energies were on average 0.8 eV too low in r²SCAN and 0.4 eV off in HSE06, and up to 1.7 and 1.1 too low."}, "notes": ["The slab was started in the crystal's magnetic order, and no other was tried at the face.", "The band edges are the crystal's own, and leave out the face's states in the gap.", "The moments are sizes, for each element's outermost atoms, however deep those lie. Each is within a sphere whose radius is about 0.4 of its atom's shortest bond, so a change in that bond at the face changes the value by that alone.", "The cut isn't flat, but goes round some atoms.", "The cut breaks 17.2 Ba–O (2.54 to 3.13 Å) and 4.3 Ba–Cl (3.16 to 3.48 Å) bonds per nm², for the two new faces together.", "The slab's atoms weren't shaken in DFT, so any distortion that orders the orbitals at the face may have been missed. In our tests with a U on six faces whose ions have a choice of orbitals, shaking lowered two surface energies, by 12 and 23%.", "The slab is bare and stoichiometric. A learned potential (PET-OMat) chose its cut and starting positions, from which r²SCAN relaxed it, with its middle held. A reconstruction may have been missed.", "The values leave out spin–orbit coupling.", "The remaining notes are on the crystal's structure and ground state.", "The magnetic orders were compared without spin–orbit coupling, which is strong on Ru, and can change which is lowest.", "r²SCAN can choose the wrong magnetic order, or give one to a crystal that really has none."], "caution": "The crystal's structure or ground state is in some doubt; see the notes after the results.", "structure": {"cell": {"a": 5.825, "c": 15.143}, "sites": [["Ba", "2d", "1/3", "2/3", 0.081], ["Ba", "2d", "1/3", "2/3", 0.3644], ["Ba", "2d", "1/3", "2/3", 0.7863], ["Pt", "1a", 0, 0, 0], ["Ru", "2c", 0, 0, 0.1816], ["O", "6i", 0.1517, 0.8483, 0.9133], ["O", "6i", 0.1609, 0.8391, 0.2424], ["Cl", "2d", "1/3", "2/3", 0.5775]], "relaxed_in": "r²SCAN", "starting_structure": "a measured one from the Crystallography Open Database", "slab": {"atoms": 138, "thickness_A": 28.7, "surface_cell": {"a": 5.83, "b": 16.22, "gamma": 100.3}}}, "values": {"surface_energy_J_per_m2": 0.56, "ionisation_energy_eV": 3.75, "electron_affinity_eV": 2.36, "ionisation_energy_hse06_eV": 4.66, "electron_affinity_hse06_eV": 2.02, "gap_at_face_eV": 1.13, "filled_surface_states_above_valence_top_eV": 0.26, "tensile_surface_stress_averaged_over_directions_N_per_m": 1.0, "outer_atoms_move_out_from_slab_middle_A": {"O": 0.08}, "moment_within_spheres_of_topmost_atoms_μB": {"Ru": 1.35}, "their_moment_within_spheres_in_the_crystal_μB": {"Ru": 1.42}}, "ground_state": {"method": "r²SCAN", "program": "dft", "energy_above_hull_meV_per_atom": 1, "magnetic_order": "antiferromagnetic"}, "notes_on_the_results": {"notes": ["The remaining notes are on the crystal's structure and ground state.", "A non-collinear magnetic order, of which none was calculated, is likely to be lower.", "Without a U, the gap in r²SCAN of a compound with moments on an open d shell can be several times too narrow."]}, "run_times": {"this_property": ["The learned potential PET-OMat, first guess at the structure, which DFT may not use (46 atoms): 13 s on 4 vCPUs (AMD EPYC).", "The learned potential PET-OMat, screening and relaxations of candidate slabs, 5 runs: from 8 s (at most 96 atoms) to 16 min (at most 200 atoms, 7 faces) on 16 vCPUs, summing to 31 min.", "r²SCAN relaxation in a fixed cell, 6 runs (spin-polarised, cell with vacuum): from 22 s (46 atoms, 6 k-points, 5 steps) to 7.7 min (138 atoms, 2 k-points, 8 steps) on 16 vCPUs, summing to 16 min.", "r²SCAN single point, 12 runs (spin-polarised): from 12 s (46 atoms, 6 k-points, cell with vacuum) to 5.1 min (138 atoms, 8 k-points, cell with vacuum) on 16 vCPUs (AMD EPYC), summing to 16 min.", "r²SCAN single point with band energies, 4 runs (spin-polarised): from 14 s (46 atoms, 10 k-points, bands at 1 k-point) to 11 min (138 atoms, 8 k-points, bands at 18 k-points, cell with vacuum) on 16 vCPUs (AMD EPYC), summing to 23 min.", "HSE06 single point with band energies (46 atoms, 10 k-points, bands at 3 k-points, spin-polarised): 1.9 min on 32 vCPUs (Intel Xeon).", "HSE06 single point, 3 runs (spin-polarised, cell with vacuum): from 2.5 min (46 atoms, 6 k-points) to 8.7 min (138 atoms, 2 k-points) on 16 vCPUs (AMD EPYC), summing to 17 min.", "Together these used 29 vCPU-hours.", "These runs were for 3 cuts of its faces together."]}}